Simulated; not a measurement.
{"material": "amorphous SiO₂/largely crystalline HfO₂ with an oxide layer of 75% Yb and 25% Ta", "family": "dipole layers between amorphous silica and largely crystalline hafnia", "design": {"dopant": "Yb", "codopant": "Ta", "share": 25}, "added_cations_1e14_per_cm2": {"Ta": 1.81, "Yb": 5.44}, "method": "Learned potentials made this structure. NEP89 quenched the two films, and PET-MAD relaxed them, and then, with every mass set to 25 u, melted the middle of the stack at 5000 K, held it at 3200 K for 4.5 ps, cooled it to 1400 K in 9 ps and then to 100 K, and relaxed it. r²SCAN in VASP at 420 eV (PAW, Γ point, dipole correction) then relaxed it for up to 12 steps, towards 0.12 eV/Å. Atoms tagged 0 stayed where the potentials put them, and those tagged 2 moved as one body. A threshold shift is the vacuum step of a blank, which is the same stack with a layer of HfO₂, less this stack's. The learned potential is poor for open 4f shells, so it melted Lu in place of Yb, and only the DFT relaxation tells the two apart. There Yb is trivalent, with its 4f electrons held in the core, so their levels are left out of the gap. Our DFT code has no PAW file of Eu, Gd or Yb with 4f in the core, so VASP calculated these cells. The undoped ones are our DFT code's.", "check_against_measurements": {"summary": "This method missed its check against measured shifts twice. At first, against the stack with no layer, only three of La, Al, Y, Mg and Sc had the right sign, where four were asked. The blank was brought in after that, and Ti, Ta, Sr and three lanthanides were tried, the last with Y standing in for them in the melt. Differences between layers were then 0.32 V off (root mean square), where 0.25 was allowed and predicting no change gives 0.44. Against the blank, ten of the 11 shifts were too negative, and two of the three measured as positive weren't reproduced. The most negative shift was about twice the largest reported for it, and for the four new elements with negative measured shifts, differences were no better than predicting none. So the check supports a large change's direction, and not its size. Most measured doses are unknown, and two values are inferred from abstracts. The other elements, and the gap, thickness and energy, are unchecked.", "properties": {"threshold shift": {"bar": "missed, with differences between layers 0.32 V off, where 0.25 was allowed and predicting no change gives 0.44, and two of three measured positive shifts not reproduced", "least_change_taken_as_resolved": "0.75 V"}}}, "limits": "There is no silicon channel, gate metal or fixed charge, and the layer was put at the interface by hand. The potentials have no explicit long-range electrostatics. PET-MAD's energies favour large dipoles more than r²SCAN's do, so it probably exaggerates differences between layers. The slab's free faces can set its gap. The melt's height is fixed by an assumed volume for each oxide, which the added thickness mostly repeats.", "zero_of_the_shifts": "The blank only adds HfO₂ to HfO₂, which should shift nothing, yet its vacuum step lies 0.26 ± 0.05 V from that of the stack with no layer, for an unknown cause. So the zero of these shifts is unsure by about that much, and those from the blank were mostly more negative than the measured ones.", "cells": 128, "threshold_shift_V": {"mean": 0.003, "standard_error": 0.075}, "added_thickness_angstrom": {"mean": 2.681, "standard_error": 0.019}, "slab_gap_r2SCAN_plus_HSE06_opening_eV": {"mean": 4.856, "standard_error": 0.05}, "energy_per_cation_from_crystalline_oxide_eV": {"mean": 0.156, "standard_error": 0.031}, "single_cells_shifts_V": [1.23, -0.03, 0.88, -0.55, -0.48, 0.53, 0.03, -1.17, 0.45, -0.62, -0.13, 0.49, 0.6, 0.81, 0.09, 0.3, -1.0, -0.47, 0.04, 0.47, -0.41, -1.57, 0.44, 0.59, -0.37, 2.08, -0.56, -0.91, 1.07, -0.22, -0.7, -0.11, 0.25, 0.14, 0.98, 0.16, -0.84, -1.53, -0.86, -0.06, -1.68, 0.44, -0.17, 0.18, -0.75, 0.82, 0.38, 0.9, 0.18, -0.25, 0.02, 1.3, -0.24, -0.17, 1.37, -0.36, 0.86, 0.35, 1.9, 0.38, 0.78, 0.87, 0.56, 0.28, -1.11, 0.98, -0.55, 0.12, -1.67, -0.22, -1.35, 0.36, 1.01, 0.64, 0.07, 0.13, -0.71, 0.69, -1.41, -1.63, -1.29, 1.31, 1.32, -0.9, 1.18, 1.02, -0.59, 0.94, -0.84, -0.07, -0.66, -0.94, 0.36, -1.12, -0.96, 0.55, -0.22, -1.83, -0.56, -1.53, 0.58, -0.76, -0.24, -0.98, 0.93, 1.4, -0.0, 0.21, 1.99, -0.96, 0.07, 0.14, -0.17, 0.36, 0.76, -0.73, 0.65, 0.19, 0.05, -0.46, -1.01, 0.4, 1.26, -0.08, -1.17, -0.78, 1.52, -0.29], "report": "Means over 128 cells, each ± its standard error. Of its oxygens, 22% also bind Si and 60% Hf. Its depths have a standard deviation of 1.6 Å.\nYb: effective coordination number 5.1, with Yb–O bonds of 2.19 Å. Of its oxygens, 46% also bind Si and 53% Hf. Its depths have a standard deviation of 2.0 Å.\nAgainst the stack with no layer, Si–O–Si bridges change by −2.9 ± 0.2 a cell, and oxygens on just one Si by +5.8 ± 0.4. Against the blank, whose HfO₂ itself opens about two bridges, they change by −0.9 ± 0.2 and +1.7 ± 0.4.\nThickness added to the stack with no layer: +2.68 ± 0.02 Å. The melt was held 2.73 Å taller, by an assumed 37.6 Å³ for each added cation with its oxygen, so this thickness mostly repeats an input.\nGap of the whole slab: 4.86 ± 0.05 eV, against 5.09 in the blank. It is r²SCAN's mean of 3.70 eV, plus the 1.16 eV that HSE06 adds in 4 of the cells.\nIn r²SCAN the highest filled state lies 92% on O, with 20% in the two unmelted outer layers. In r²SCAN the lowest empty state lies 43% on Hf, 34% on Ta, 18% on O, with 36% in the two unmelted outer layers. A state's shares are of its weight inside VASP's PAW spheres, and another division would give other shares.\nEnergy to take in a cation from Ta₂O₅ (space group 15, relaxed in r²SCAN in VASP) and Yb₂O₃ (space group 206, relaxed in r²SCAN in VASP): +0.16 ± 0.03 eV. It includes what the fast quench leaves in the glass.\nThe learned potential is poor for open 4f shells, so it melted Lu in place of Yb, and only the DFT relaxation tells the two apart. The undoped ones are our DFT code's.\nr²SCAN's root mean square force on the melted atoms was 0.24 eV/Å before it relaxed them. The largest force left in a cell has a median of 0.20 eV/Å, and is at most 1.44.", "run_times": ["melt and quench of 2 cells with the learned potential PET-MAD, 64 runs (166 atoms): 2,061 to 5,567 s each on 4 vCPUs (AMD EPYC, Intel Xeon).", "r²SCAN relaxation in VASP, 128 runs (166 atoms): 935 to 7,889 s each on 16 vCPUs (AMD EPYC, Intel Xeon).", "HSE06 single point in VASP, 4 runs (166 atoms): 1,552 to 1,945 s each on 16 vCPUs (AMD EPYC)."]}